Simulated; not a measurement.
{"formula": "Sc6PtSb2", "space_group": "P-62m", "property": "a calculation that gave no result", "of": {"calculation": "magnetocrystalline anisotropy", "settings": {"functional": "r2SCAN", "self-consistent": false}}, "method": {"name": "magnetocrystalline anisotropy, for the crystal as relaxed in r²SCAN", "program": "dft"}, "notes": ["The remaining notes are on the crystal's structure and ground state.", "r²SCAN can give a metal moments that are too large, or that the real one lacks, and can choose the wrong order."], "structure": {"cell": {"a": 7.725, "c": 3.93}, "sites": [["Sc", "3f", 0.3978, 0, 0], ["Sc", "3g", 0.7573, 0, 0.5], ["Pt", "1a", 0, 0, 0], ["Sb", "2d", "1/3", "2/3", 0.5]], "relaxed_in": "r²SCAN", "starting_structure": "a calculated one from the Open Quantum Materials Database"}, "ground_state": {"method": "r²SCAN", "program": "dft", "energy_above_hull_meV_per_atom": 20, "magnetic_order": "ferromagnetic"}, "notes_on_the_results": {"notes": ["The anisotropy is not settled, since the spins' response to spin–orbit coupling could not be solved."]}, "run_times": {"this_calculation": ["r²SCAN single point with force-theorem magnetic anisotropy, stopped by an error (9 atoms, 250 k-points, spin-polarised): 45 s on 16 vCPUs (AMD EPYC)."]}}